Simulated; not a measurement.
{"formula": "Y2Au2Pb", "space_group": "P4_2/mnm", "property": "plasma frequency and Fermi velocity", "method": {"name": "r²SCAN", "program": "The DFT code and BoltzTraP2 26.3.1", "known_error": "In our tests on 28 metals, its plasma frequencies missed the measured ones by 13% in the median and were mostly too high, most of all in the magnets Fe and FeSn, at 1.7 and 2.6 times the measured."}, "notes": ["BoltzTraP2 interpolated the bands from 1950 irreducible k-points. The sums over the Fermi surface are at 300 K, without spin–orbit coupling. The plasma frequency is Drude's, unscreened. All electrons are taken to have one mean free path λ, which isn't calculated. Correlations that make electrons heavier are left out."], "values": {"plasma_frequency_eV": 3.0, "rms_fermi_velocity_1e5_m_per_s": 5.28, "resistivity_times_mean_free_path_1e-16_ohm_m2": 31.8, "lowest_plasma_frequency_eV": 2.69, "highest_plasma_frequency_eV": 3.55, "resistivity_times_mean_free_path_along_best_axis_1e-16_ohm_m2": 21.3, "resistivity_times_mean_free_path_along_worst_axis_1e-16_ohm_m2": 42.4}, "structure": {"cell": {"a": 7.992, "c": 7.488}, "sites": [["Y", "4f", 0.1573, 0.1573, 0], ["Y", "4g", 0.3178, 0.6822, 0], ["Au", "8j", 0.3742, 0.3742, 0.2219], ["Pb", "4d", 0, 0.5, 0.25]], "relaxed_in": "r²SCAN", "starting_structure": "a calculated one from the Materials Cloud three-dimensional crystals database, as copied in the data set Massive Atomic Diversity"}, "ground_state": {"method": "r²SCAN", "program": "dft", "energy_above_hull_meV_per_atom": 3, "magnetic_order": "none"}, "notes_on_the_results": {"notes": ["The plasma frequency is 2.69 eV in the ab plane and 3.55 along c, with a root mean square of 3.00. On their own k-mesh, these sums have 0.30 states per eV and atom at the Fermi level.", "The resistivity times λ is 42.4 × 10⁻¹⁶ Ω m² in the ab plane and 21.3 along c, with a harmonic mean of 31.8."]}, "run_times": {"this_property": ["r²SCAN single point with band energies, 13 runs (20 atoms, 96 k-points): from 12 s (bands at 26 k-points) to 85 s (bands at 650 k-points) on 16 vCPUs (AMD EPYC), summing to 13 min.", "BoltzTraP2, band interpolation and Boltzmann transport, 6 runs (20 atoms, 9 bands): from 3 s (26 irreducible k-points) to 30 s (1,950 irreducible k-points) on 4 vCPUs (AMD EPYC), summing to 52 s.", "Together these used 3.6 vCPU-hours."]}}